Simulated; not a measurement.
{"formula": "RbFeHfS3", "space_group": "P-1", "property": "effective masses", "method": {"name": "r²SCAN without spin–orbit coupling or phonons, as the bare bands' conductivity masses, averaged over each edge's carriers at 300 K", "program": "The DFT code and BoltzTraP2 26.3.1", "known_error": "We have no test on magnets or on bands as narrow as its holes', whose masses depend strongly on the functional, and whose real carriers often hop as small polarons."}, "notes": ["A carrier's mass is the harmonic mean over directions.", "The distance to the next band is the least at one k-point, among the states within 0.1 eV of the edge.", "The moments are held in their order, which a real crystal may have lost at 300 K. Another order, even of nearly the same energy, can halve or double a heavy mass.", "Values are capped at 50 mₑ. A heavier mass is only rough, and the interpolation's noise can make it far too light.", "The remaining notes are on the crystal's structure and ground state.", "r²SCAN's large moments can open a gap in a chalcogenide or pnictide of Fe, Co or Ni that is really a metal, as FeSe is, though a real gap may also be over twice as wide.", "r²SCAN can choose the wrong magnetic order, or give one to a crystal that really has none.", "r²SCAN puts the magnetic metals Cr, Fe and Co too low in energy beside many of their compounds, so this crystal's energy above the hull may be too high."], "caution": "Some of these results are doubtful; see the notes after them.", "values": {"electron_mass_mₑ": 1.5, "electron_masses_by_direction_mₑ": {"along a": 0.61, "at 6° from b": 3.0, "at 6° from the normal to the ab plane": 18}, "electron_density_of_states_mass_mₑ": 2.8, "effective_density_of_conduction_states_at_300_K_per_cm3": 1.1e+20, "distance_to_the_next_conduction_band_of_its_spin_eV": 0.16, "hole_mass_mₑ": 10, "hole_masses_by_direction_mₑ": {"at 21° from [111]": 4.0, "at 4° from [1−1−1]": 25, "at 4° from [01−1]": "over 50"}, "hole_density_of_states_mass_mₑ": 7.5, "effective_density_of_valence_states_at_300_K_per_cm3": 5.1e+20, "distance_to_the_next_valence_band_of_its_spin_eV": 0.18}, "structure": {"cell": {"a": 7.439, "b": 8.779, "c": 9.406, "alpha": 113.92, "beta": 90.35, "gamma": 90.2}, "sites": [["Rb", "2i", 0.1229, 0.2755, 0.2529], ["Rb", "2i", 0.3756, 0.7245, 0.7492], ["Fe", "2i", 0.1078, 0.4216, 0.9044], ["Fe", "2i", 0.3645, 0.5933, 0.1069], ["Hf", "2i", 0.1254, 0.8106, 0.3366], ["Hf", "2i", 0.3854, 0.1814, 0.6578], ["S", "2i", 0.1255, 0.7224, 0.042], ["S", "2i", 0.1276, 0.9748, 0.6432], ["S", "2i", 0.1299, 0.3738, 0.6427], ["S", "2i", 0.3733, 0.6254, 0.3644], ["S", "2i", 0.3742, 0.0297, 0.3561], ["S", "2i", 0.3742, 0.3005, 0.9545]], "relaxed_in": "r²SCAN", "starting_structure": "a calculated one from the Alexandria database"}, "ground_state": {"method": "r²SCAN", "program": "dft", "energy_above_hull_meV_per_atom": 6, "magnetic_order": "antiferromagnetic"}, "notes_on_the_results": {"notes": ["Holes: 4.03 mₑ at 21° from [111], 25.1 at 4° from [1−1−1] and 260 at 4° from [01−1], with a harmonic mean of 10.3. Their density-of-states mass, with all bands and valleys, is 7.46 mₑ. At the edge's own wavevector, the next band of its spin lies 0.30 eV lower. Among the states within 0.1 eV of the edge, that vertical distance falls to about 0.18 eV.", "The gap of these bands, 0.38 eV, is well under HSE06's, 0.89, but HSE06 can overstate the gaps of such compounds, so either may be the nearer.", "The real crystal may be a metal, without these band edges.", "The magnetic cell is twice as large as the crystal's primitive cell. That folds the bands, so the next band can be the same one, brought from another wavevector.", "The remaining notes are on the crystal's structure and ground state.", "The crystal's relaxation began in space group P2_1/m with 12 atoms in the primitive cell, and didn't keep that symmetry.", "The pattern of the opposed spins is in doubt, since the order that was lowest in rougher runs seems to lack a change of structure by which the ground state gained."]}, "run_times": {"this_property": ["r²SCAN single point with band energies, 7 runs (48 atoms, 48 k-points, spin-polarised): from 4.2 min (bands at 160 k-points) to 21 min (bands at 258 k-points) on 16 vCPUs, summing to 59 min.", "BoltzTraP2, band interpolation and Boltzmann transport (48 atoms, 18 bands, 513 irreducible k-points): 7 s on 4 vCPUs (AMD EPYC).", "Together these used 16 vCPU-hours."]}}